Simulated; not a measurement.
{"material": "amorphous In₉₁Si₉ oxide", "nominal_atomic_percent": {"In": 35.76, "O": 60.71, "Si": 3.54}, "how_its_cells_were_made": "The learned potential PET-MAD-S 1.6 cooled 6 melts of about 100 atoms (starting temperature 3300 to 3500 K) at 73 to 220 K/ps, with its pressure corrected to DFT's, to 45% of their starting temperature, and then to 300 K in a few ps. VASP, in r²SCAN+rVV10 without spin, then relaxed each glass's atoms and volume at 0 K. Springs kept the hot anions from pairing. So fast a quench leaves more disorder than a real glass has, and the composition may really crystallise or unmix.", "cells": 6, "density": {"method": "The volume that VASP's r²SCAN+rVV10 gave after the learned potential's quench.", "known_error": "It was 4% from the measured density (root mean square) in 45 oxide glasses and dense films.", "g_per_cm3": 6.52}, "thermal_conductivity": {"method": "Calculated by the harmonic theory of Allen and Feldman, in r²SCAN+rVV10 without spin, by our plane-wave PAW DFT code. That relaxed each cell's atoms again at its volume, to 0.003 eV/Å, and found its force constants by perturbation theory, at 500 eV and Γ. They were interpolated to 4×4×4 wavevectors, with the long-ranged forces of the Born charges. A mode's diffusivity sums its couplings to the others by the heat flux, and we gave that sum's delta function a Gaussian's standard deviation of 0.98 to 1 meV, which is four spacings of the lower half of the modes. The modes have Bose–Einstein statistics, and the structure is frozen at every temperature. Anharmonicity, the long free paths of sound waves, any electrons' heat and a film's interfaces are left out.", "known_error": "It usually reads low, and it failed its check on films. For about 55 bulk oxide glasses at room temperature, it gave a median 0.8 of the measured value, and 0.65 to 1.1 for eight in ten. About a quarter of those were measured as diffusivities, which we multiplied by our own heat capacities. For 19 oxide and nitride films the median was 0.8 too, but that range was 0.5 to 1.6, and it predicted the changes between one laboratory's films no better than assuming none. In–Zn and In–Ga–Zn oxides read 0.45 to 0.75, and no oxide of Hf or Zr could be checked. Other temperatures are nearly unchecked, and the cold values can be much lower still, as Si₃N₄'s was at 100 K.", "numerical_tests": "In tests on three to fourteen oxide cells each, other k-points, a higher cutoff or HSE06 moved the value at 300 K by under 2%. Twice the atoms moved Al₂O₃'s by 2%, and SiO₂'s by −1 ± 8%. VASP's force constants, with our own sum, agreed within 3% in two cells.", "cautions": ["Some of these results are doubtful; see the notes after them."], "at_300_k_w_per_m_k": 0.747, "its_standard_error_over_the_cells": 0.009, "by_cell_at_300_k_w_per_m_k": {"1": 0.735, "2": 0.729, "3": 0.779, "4": 0.761, "5": 0.752, "6": 0.724}, "thermal_diffusivity_at_300_k_mm2_per_s": 0.307, "by_temperature_w_per_m_k": {"100 K": 0.432, "150 K": 0.561, "200 K": 0.648, "250 K": 0.707, "300 K": 0.747, "400 K": 0.795, "500 K": 0.821, "600 K": 0.836}, "notes_on_the_results": {"cautions": ["In cell 3, the Bragg reflections are near or over our limit for a glass, so there may be some crystalline order."]}}, "minimum_thermal_conductivity": {"method": "Cahill and Pohl's formula, for comparison, with the speeds of sound from Voigt's averages of VASP's r²SCAN+rVV10 elastic constants. For those a learned potential proposed how the ions follow a strain.", "known_error": "For about 75 oxides and nitrides, the value at 300 K was a median 1.0 times the measured one, and 0.7 to 1.6 for eight in ten. Such cells' Young's moduli average about a fifth under the measured ones, so the speeds are probably a tenth low.", "longitudinal_and_transverse_speeds_km_per_s": [4.93, 2.45], "at_300_k_w_per_m_k": 0.88, "at_high_temperature_w_per_m_k": 0.98}, "thermodynamics": {"method": "Our harmonic sums over the same r²SCAN+rVV10 modes of our DFT code, at constant volume.", "known_error": "They weren't checked against measurements. They leave out anharmonicity, expansion, the glass transition and the configurational entropy.", "heat_capacity_j_per_g_k": {"100 K": 0.17, "150 K": 0.245, "200 K": 0.302, "250 K": 0.343, "300 K": 0.373, "400 K": 0.412, "500 K": 0.433, "600 K": 0.447}, "vibrational_entropy_at_300_k_j_per_k_and_mole_of_atoms": 21.9, "zero_point_energy_mev_per_atom": 64.1}, "vibrations": {"method": "Our sums over the same harmonic r²SCAN+rVV10 modes and Allen–Feldman diffusivities of our DFT code, with the cells pooled. A participation ratio is 1 where all atoms share a mode's energy equally.", "known_error": "They weren't checked against measurements. In four cells of various glasses, VASP's wavenumbers agreed within about 5 cm⁻¹ (root mean square). So small a cell describes the lowest band poorly, and overstates a localised mode's participation ratio.", "columns": ["per cent of the modes", "their mean diffusivity in mm²/s", "per cent of the conductivity at 300 K", "their mean participation ratio at Γ", "per cent of the infrared intensity at Γ, by the Born charges of every cell"], "by_wavenumber_per_cm": {"0 to 100": [11.8, 0.517, 25.4, 0.26, 1.6], "100 to 200": [21.9, 0.386, 34.1, 0.34, 7.9], "200 to 300": [15.3, 0.231, 13.2, 0.35, 13.3], "300 to 400": [12.6, 0.225, 9.5, 0.26, 20.8], "400 to 500": [12.8, 0.25, 9.2, 0.26, 24.7], "500 to 600": [12.9, 0.212, 6.7, 0.24, 12.9], "600 to 700": [7.5, 0.102, 1.6, 0.11, 4.7], "700 to 800": [0.7, 0.018, 0.0, 0.02, 0.9], "800 to 900": [1.9, 0.028, 0.1, 0.04, 4.3], "900 to 1000": [2.1, 0.058, 0.1, 0.04, 7.3], "1000 to 1100": [0.4, 0.039, 0.0, 0.04, 1.6]}}, "dielectric_response": {"method": "Perturbation theory in r²SCAN+rVV10 by our DFT code, on a shifted 2×2×2 mesh, with the ions' part from the harmonic modes at Γ. One soft mode can dominate that part in a cell, so these are medians over every cell.", "known_error": "These weren't themselves checked against measurements. In 356 oxide cells both constants were a median 2% above those of a method in VASP, whose static constant erred by about 25% against measured oxides. That one was 1.6 to 1.8 times too high for five of nine films with much La or Zr, and only 0.4 to 0.6 of the four highest measured constants, those of Nb₂O₅, SrTa₂O₆, LaLuO₃ and a bismuth borate.", "electronic_dielectric_constant": 4.29, "static_dielectric_constant": 15.5, "mean_born_charges_e": {"In": 3.25, "O": -2.1, "Si": 3.26}}, "notes_on_the_results": {"remarks": ["1 of the 6 melts showed Bragg peaks at first, and ended amorphous only when cooled again, faster."]}, "run_times": ["r²SCAN+rVV10 relaxation, perturbation theory with a field and Allen–Feldman sums in our DFT code, 6 runs (99 to 102 atoms): 614 to 895 s each on 16 vCPUs (AMD EPYC)."]}